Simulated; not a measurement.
{"formula": "Ti2CrMn5B2", "space_group": "P4/mbm", "property": "Bader charges", "method": {"name": "r²SCAN, with Bader's analysis of the density", "program": "our DFT code", "known_error": "In our tests on over 100 crystals, our DFT code's and VASP's mean charges of an element differed by 0.01 e in the median, and by about 0.3 e at most, in perchlorates, where our DFT code's match a calculation with all the electrons."}, "notes": ["A Bader charge is not an oxidation state: in a salt it's usually smaller, and in an alloy it also counts how the atoms share the space.", "Our own script averages the atoms' charges, and gives any maximum of the density on a bond between two like atoms of a non-metal or metalloid to those atoms.", "Electrons between the atoms, as in an electride, count as an atom's unless the density has a maximum there.", "The remaining notes are on the crystal's structure and ground state.", "r²SCAN puts the magnetic metals Cr, Fe and Co too low in energy beside many of their compounds, so one that has been made can seem unstable, most of all where that element is among its competing phases.", "r²SCAN can give a metal moments that are too large, or that the real one lacks, and can choose the wrong order."], "structure": {"cell": {"a": 8.684, "c": 3.005}, "sites": [["Ti", "4g", 0.1681, 0.6681, 0], ["Cr", "2a", 0, 0, 0], ["Mn", "2c", 0, 0.5, 0.5], ["Mn", "8j", 0.0692, 0.2134, 0.5], ["B", "4g", 0.3772, 0.8772, 0]], "relaxed_in": "r²SCAN", "starting_structure": "a calculated one from the Alexandria database"}, "values": {"mean_charges_e": {"Ti": 1.36, "Cr": 0.08, "Mn": -0.11, "B": -1.13}, "mean_basin_volumes_Å3": {"Ti": 9.7, "Cr": 12.5, "Mn": 12.3, "B": 9.9}}, "ground_state": {"method": "r²SCAN", "program": "our DFT code", "energy_above_hull_meV_per_atom": 72, "magnetic_order": "ferrimagnetic"}, "run_times": {"this_property": ["Our DFT code, r²SCAN single point with Bader charges (20 atoms, 400 k-points, spin-polarised): 71 s on 16 vCPUs (AMD EPYC)."]}}